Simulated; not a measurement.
{"formula": "Dy2CoGe2", "space_group": "C2/m", "property": "magnetic moments under pressure", "method": {"name": "r²SCAN, from cells of slightly less and more volume with the shape and atoms relaxed, at 0 K", "program": "our DFT code", "known_error": "In our tests of r²SCAN on three strongly magnetic metals, the net moment's fall with pressure was within 12% of the measured one in two of them, but three times too small in YFe₂, and in 29 crystals whose d ln m/d ln V was 1 or more, another meta-GGA found no magnetic order in half, and typically differed by a factor of two in the rest; none of those tests used our PAW files with 4f in the core."}, "notes": ["The remaining notes are on the crystal's structure and ground state.", "Dy is calculated as trivalent, with its 4f electrons held in the core, so their moment and levels are left out. Its PAW file is pslibrary's, regenerated with an added f projector that was set by agreement with VASP.", "r²SCAN puts the magnetic metals Cr, Fe and Co too low in energy beside many of their compounds, so one that has been made can seem unstable, most of all where that element is among its competing phases.", "r²SCAN can give a metal moments that are too large, or that the real one lacks, and can choose the wrong order."], "values": {"log_moment_slope_with_log_volume": 1.48, "hydrostatic_bulk_modulus_GPa": 96.5}, "structure": {"cell": {"a": 10.437, "b": 4.215, "c": 10.16, "beta": 118.66}, "sites": [["Dy", "4i", 0.0059, 0, 0.3329], ["Dy", "4i", 0.1852, 0, 0.1067], ["Co", "4i", 0.273, 0, 0.6312], ["Ge", "4i", 0.3464, 0, 0.4308], ["Ge", "4i", 0.4877, 0, 0.1263]], "relaxed_in": "r²SCAN", "starting_structure": "a calculated one from the Materials Project"}, "ground_state": {"method": "r²SCAN", "program": "our DFT code", "energy_above_hull_meV_per_atom": 10, "magnetic_order_without_4f_moments": "antiferromagnetic"}, "notes_on_the_results": {"notes": ["With 2% less and more volume (steps of 0.02 in ln V), and the shape and atoms relaxed, in the same magnetic order, the pressure changes by +2.02 and −1.84 GPa, which is a bulk modulus of 96.5 GPa. Each 1% of volume changes a by 0.38%, b by 0.27% and c by 0.37%, and the angles too.", "The integral of the spin density's size, which is 0.36 μB per atom, changes by −3.00% when squeezed and by +2.92% when stretched, so d ln m/d ln V is 1.48."]}, "run_times": {"this_property": ["Our DFT code, r²SCAN relaxation in a fixed cell, 7 runs (20 atoms, 240 k-points, spin-polarised): from 3.2 min (2 steps) to 8.0 min (5 steps) on 16 vCPUs (AMD EPYC), summing to 37 min."]}}